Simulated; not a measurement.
{"material": "AgNbO₃/Ba₀.₅Ca₀.₅Hf₀.₇₅Ge₀.₂₅O₃ on Ba₀.₅Ca₀.₅Hf₀.₇₅Ge₀.₂₅O₃(001)", "family": "junctions of perovskite oxides", "design": {"substrate": "Ba0.5Ca0.5Hf0.75Ge0.25O3", "face": "001", "first": "AgNbO3", "second": "Ba0.5Ca0.5Hf0.75Ge0.25O3"}, "junction": "AgNbO₃/Ba₀.₅Ca₀.₅Hf₀.₇₅Ge₀.₂₅O₃ on Ba₀.₅Ca₀.₅Hf₀.₇₅Ge₀.₂₅O₃(001)", "structure": "perovskite", "substrate": "Ba₀.₅Ca₀.₅Hf₀.₇₅Ge₀.₂₅O₃", "face": "(001)", "method": {"program": "dft", "version": "0.2.0 for most permittivities and relaxations of superlattices", "settings": "PAW at 520 eV. Each layer is relaxed in r²SCAN as a strained bulk crystal. Its band edges are those of a dielectric-dependent hybrid, which is PBE0 with its share of exact exchange set once to the inverse of the layer's electronic permittivity in r²SCAN. r²SCAN adds the shifts from a finer k-mesh and from spin–orbit coupling. The potentials at the atoms of an r²SCAN superlattice line up the two layers, whose middles are held while the interfaces relax, and the barriers are the mean of its two interfaces'."}, "check_against_measurements": {"summary": "The barrier for holes was compared with five measured junctions (Schafranek et al., 2011; Treske et al., 2015; Baniecki et al., 2017; Kim et al., 2019; Hoffmann et al., 2026), which are too few for a verdict. Two of the five are photoemission values that their authors think 0.3 and 0.4 eV too small, and two more junctions were left out since laboratories disagree. Its mean error was 0.58 eV in a value, more than the measured values' mean size of 0.34 eV, and 0.43 eV in a change between two junctions, which beats predicting no change (0.73 eV) only through one of the five. Two barriers calculated as 1.1 eV were measured as 0.16 and 0.30 eV, and one calculated as −0.54 eV as 0.15 eV. HSE06, which hadn't been chosen beforehand, did better on the same five, with 0.37 eV in a value and 0.16 eV in a change. The barrier for electrons did worse than predicting no change, with a mean error of 1.2 eV on six junctions, whose values were derived from valence offsets and gaps, or from tunnelling fits that their authors call underestimates (Kim et al., 2017 and 2019; Cho et al., 2021). Alloys and the gaps are unchecked.", "properties": {"barrier for holes": {"bar": "missed, with too few cases, an error in a change of 0.43 eV, against a bar of 0.35 and 0.73 for predicting no change, and an error in a value of 0.58 eV, against a bar of 0.17", "least_change_taken_as_resolved": "0.75 eV"}}, "failed": {"barrier for electrons": "an error in a change of 0.83 eV, against a bar of 0.13 and 0.27 for predicting no change"}}, "warnings": "An alloy is one small ordered cell, the interfaces are undoped, and the atoms don't vibrate. Whether a layer could be grown, or would relax its strain, separate or take another structure, is untested. Each bulk layer keeps a centre of inversion, so a ferroelectric is calculated unpolarised. The superlattice's free planes can polarise. In five junctions with a titanate, barring their moves in the plane changed the r²SCAN line-up by up to 0.05 eV. Relaxed in the DFT code's r²SCAN, eleven alloys' lattice constants lay from 0.1% below to 0.8% above the interpolated ones, so an alloy's strains can be out by that much. Two B cations in equal amounts are in rock-salt order, whose gap may be far from a random alloy's. The layers share an AO plane at one interface and a BO₂ plane at the other, and the barriers are the mean of the two. Those planes leave no charge even where the cations' valences differ, so any electron gas is left out.", "definitions": "The barrier for electrons is the second layer's conduction edge less the first's, and that for holes is the first's valence edge less the second's. Of the four methods, the last is the result, and the only one that the check against measurements speaks of. The substrate only sets the lattice in the plane. Strain is positive under tension, against a lattice that in an alloy is interpolated linearly between calculated ones.", "barriers_from_the_first_layer_into_the_second_eV": {"r²SCAN": {"electrons": 2.559, "holes": 0.5}, "HSE06": {"electrons": 2.675, "holes": 0.496}, "dielectric-dependent hybrid": {"electrons": 2.889, "holes": 1.038}, "that hybrid with spin–orbit coupling": {"electrons": 2.884, "holes": 1.088}}, "calculated_alignment": "straddling (type I)", "layers": [{"material": "AgNbO₃", "is_an_ordered_model_of_an_alloy": false, "strains_along_the_cell_vectors_in_the_plane_percent": [2.29, 2.29], "principal_strains_in_the_plane_percent": [2.29, 2.29], "strain_along_the_growth_percent": -1.26, "mean_bonds_A": {"Nb–O": 2.009}, "mean_B_O_B_angles_degrees": {"in the plane": 165.4, "across the plane": 157.7}, "electronic_permittivity_r2scan": 7.09, "share_of_exact_exchange": 0.141, "orbitals_of_the_edges_r2scan": {"valence": {"O 2p": 0.613, "Ag 4d": 0.387}, "conduction": {"Nb 4d": 0.999}}, "gap_eV": {"r²SCAN": 1.509, "HSE06": 2.469, "dielectric-dependent hybrid": 2.31, "that hybrid with spin–orbit coupling": 2.225}, "structure_before_relaxing_A": {"symbols": ["O", "O", "O", "O", "O", "O", "O", "O", "O", "O", "O", "O", "Nb", "Nb", "Nb", "Nb", "Ag", "Ag", "Ag", "Ag"], "cell": [[5.682, 0.0, 0.0], [0.0, 5.682, 0.0], [0.0, 0.0, 7.750169]], "positions": [[1.27845, 1.56255, -0.193753], [4.11945, 1.27845, 0.193753], [1.56255, 4.40355, -0.193753], [4.40355, 4.11945, 0.193753], [0.284102, 0.0, 1.937542], [2.556898, 2.841, 1.937542], [1.27845, 1.56255, 4.068838], [4.11945, 1.27845, 3.681331], [1.56255, 4.40355, 4.068838], [4.40355, 4.11945, 3.681331], [-0.284102, 0.0, 5.812627], [3.125102, 2.841, 5.812627], [0.0, 0.0, 0.0], [2.841, 2.841, 0.0], [0.0, 0.0, 3.875085], [2.841, 2.841, 3.875085], [2.841, 0.0, 1.937542], [0.0, 2.841, 1.937542], [2.841, 0.0, 5.812627], [0.0, 2.841, 5.812627]]}, "structure_after_relaxing_A": {"symbols": ["O", "O", "O", "O", "O", "O", "O", "O", "O", "O", "O", "O", "Nb", "Nb", "Nb", "Nb", "Ag", "Ag", "Ag", "Ag"], "cell": [[5.682, 0.0, 0.0], [0.0, 5.682, 0.0], [0.0, 0.0, 7.756722]], "positions": [[1.420593, 1.420332, 7.499354], [4.261593, 1.420668, 0.257368], [1.420407, 4.261332, 7.499354], [4.261407, 4.261668, 0.257368], [0.382687, 6.9e-05, 1.93918], [2.458313, 2.841069, 1.93918], [1.420593, 1.420332, 4.135729], [4.261593, 1.420668, 3.620993], [1.420407, 4.261332, 4.135729], [4.261407, 4.261668, 3.620993], [5.299313, -6.9e-05, 5.817541], [3.223687, 2.840931, 5.817541], [0.0, 0.0, 0.0], [2.841, 2.841, 0.0], [0.0, 0.0, 3.878361], [2.841, 2.841, 3.878361], [2.866442, 0.000176, 1.93918], [-0.025442, 2.841176, 1.93918], [2.815558, -0.000176, 5.817541], [0.025442, 2.840824, 5.817541]]}}, {"material": "Ba₀.₅Ca₀.₅Hf₀.₇₅Ge₀.₂₅O₃", "is_an_ordered_model_of_an_alloy": true, "strains_along_the_cell_vectors_in_the_plane_percent": [0.0, 0.0], "principal_strains_in_the_plane_percent": [0.0, 0.0], "strain_along_the_growth_percent": 0.79, "mean_bonds_A": {"Hf–O": 2.079, "Ge–O": 1.942}, "mean_B_O_B_angles_degrees": {"in the plane": 162.9, "across the plane": 161.1}, "electronic_permittivity_r2scan": 4.24, "share_of_exact_exchange": 0.236, "orbitals_of_the_edges_r2scan": {"valence": {"O 2p": 0.97, "Hf 5p": 0.005, "Hf 4f": 0.007, "Ba 5p": 0.018}, "conduction": {"O 2s": 0.184, "O 2p": 0.143, "Hf 6s": 0.084, "Hf 5d": 0.239, "Ge 4s": 0.29, "Ba 6s": 0.03, "Ca 4s": 0.019}}, "gap_eV": {"r²SCAN": 4.568, "HSE06": 5.641, "dielectric-dependent hybrid": 6.238, "that hybrid with spin–orbit coupling": 6.196}, "structure_before_relaxing_A": {"symbols": ["O", "O", "O", "O", "O", "O", "O", "O", "O", "O", "O", "O", "Hf", "Hf", "Hf", "Ge", "Ba", "Ca", "Ba", "Ca"], "cell": [[5.682, 0.0, 0.0], [0.0, 5.682, 0.0], [0.0, 0.0, 8.036]], "positions": [[1.27845, 1.56255, -0.200889], [4.11945, 1.27845, 0.200889], [1.56255, 4.40355, -0.200889], [4.40355, 4.11945, 0.200889], [0.284116, 0.0, 2.009], [2.556884, 2.841, 2.009], [1.27845, 1.56255, 4.218889], [4.11945, 1.27845, 3.817111], [1.56255, 4.40355, 4.218889], [4.40355, 4.11945, 3.817111], [-0.284116, 0.0, 6.027], [3.125116, 2.841, 6.027], [0.0, 0.0, 0.0], [2.841, 2.841, 0.0], [0.0, 0.0, 4.018], [2.841, 2.841, 4.018], [2.841, 0.0, 2.009], [0.0, 2.841, 2.009], [2.841, 0.0, 6.027], [0.0, 2.841, 6.027]]}, "structure_after_relaxing_A": {"symbols": ["O", "O", "O", "O", "O", "O", "O", "O", "O", "O", "O", "O", "Hf", "Hf", "Hf", "Ge", "Ba", "Ca", "Ba", "Ca"], "cell": [[5.682, 0.0, 0.0], [0.0, 5.682, 0.0], [-0.031414, 0.017596, 8.09934]], "positions": [[1.100864, 1.731172, 7.738156], [4.000495, 1.1643, -0.019692], [1.650091, 4.535296, 8.119031], [4.549722, 3.968425, 0.361184], [0.138203, 0.337854, 2.037376], [2.56198, 2.696034, 2.125152], [1.376177, 1.570213, 4.308314], [4.197569, 1.49558, 4.062359], [1.453017, 4.204016, 4.03698], [4.274409, 4.129384, 3.791025], [5.512384, -0.320258, 6.061963], [3.088607, 3.003562, 5.974188], [0.0, -0.0, -0.0], [2.841, 2.841, -0.0], [-0.015707, 0.008798, 4.04967], [2.825293, 2.849798, 4.04967], [2.867647, -0.030944, 2.085208], [0.069577, 2.779121, 2.169506], [2.78294, 0.04854, 6.014132], [-0.100991, 2.920476, 5.929834]]}}], "superlattice": {"thicknesses_A": {"AgNbO₃": 21.3, "Ba₀.₅Ca₀.₅Hf₀.₇₅Ge₀.₂₅O₃": 26.3}, "atoms_held": [1, 3, 6, 8, 11, 14, 17, 20, 23, 26, 29, 31, 34, 36, 39, 42, 45, 48, 51, 53, 56, 59, 63, 66, 70, 73, 76, 79, 82, 85, 89, 92, 95, 98, 102, 105, 108, 111, 115, 118], "structure_before_relaxing_A": {"symbols": ["O", "O", "O", "O", "O", "O", "O", "O", "O", "O", "O", "O", "O", "O", "O", "O", "O", "O", "O", "O", "O", "O", "O", "O", "O", "O", "O", "O", "O", "O", "O", "O", "O", "Nb", "Nb", "Nb", "Nb", "Nb", "Nb", "Nb", "Nb", "Nb", "Nb", "Nb", "Ag", "Ag", "Ag", "Ag", "Ag", "Ag", "Ag", "Ag", "Ag", "Ag", "Ag", "O", "O", "O", "O", "O", "O", "O", "O", "O", "O", "O", "O", "O", "O", "O", "O", "O", "O", "O", "O", "O", "O", "O", "O", "O", "O", "O", "O", "O", "O", "O", "O", "O", "O", "O", "O", "O", "O", "O", "Hf", "Hf", "Hf", "Hf", "Hf", "Hf", "Hf", "Hf", "Hf", "Hf", "Ge", "Ge", "Ge", "Ba", "Ba", "Ba", "Ca", "Ca", "Ca", "Ba", "Ba", "Ba", "Ba", "Ca", "Ca", "Ca"], "cell": [[5.682, 0.0, 0.0], [0.0, 5.682, 0.0], [-0.102095, 0.057187, 47.65384]], "positions": [[1.318498, 1.477519, 47.396473], [1.420593, 1.420332, 7.499354], [1.420593, 1.420332, 15.256076], [4.261593, 1.420668, 8.01409], [4.261593, 1.420668, 15.770812], [1.318312, 4.318519, 47.396473], [1.420407, 4.261332, 7.499354], [1.420407, 4.261332, 15.256076], [4.261407, 4.261668, 8.01409], [4.261407, 4.261668, 15.770812], [0.382687, 5.682069, 1.93918], [0.382687, 5.682069, 9.695902], [0.382687, 5.682069, 17.452624], [2.458313, 2.841069, 1.93918], [2.458313, 2.841069, 9.695902], [2.458313, 2.841069, 17.452624], [1.420593, 1.420332, 4.135729], [1.420593, 1.420332, 11.892451], [1.420593, 1.420332, 19.649173], [4.261593, 1.420668, 3.620993], [4.261593, 1.420668, 11.377715], [4.261593, 1.420668, 19.134437], [1.420407, 4.261332, 4.135729], [1.420407, 4.261332, 11.892451], [1.420407, 4.261332, 19.649173], [4.261407, 4.261668, 3.620993], [4.261407, 4.261668, 11.377715], [4.261407, 4.261668, 19.134437], [5.299313, 5.681931, 5.817541], [5.299313, 5.681931, 13.574263], [3.223687, 2.840931, 5.817541], [3.223687, 2.840931, 13.574263], [3.223687, 2.840931, 21.330985], [0.0, 0.0, 0.0], [0.0, 5.682, 7.756722], [0.0, 5.682, 15.513444], [2.841, 2.841, 7.756722], [2.841, 2.841, 15.513444], [0.0, 5.682, 3.878361], [0.0, 5.682, 11.635083], [0.0, 5.682, 19.391805], [2.841, 2.841, 3.878361], [2.841, 2.841, 11.635083], [2.841, 2.841, 19.391805], [2.866442, 5.682176, 1.93918], [2.866442, 5.682176, 9.695902], [2.866442, 5.682176, 17.452624], [5.656558, 2.841176, 1.93918], [5.656558, 2.841176, 9.695902], [-0.025442, 2.841176, 17.452624], [2.815558, 5.681824, 5.817541], [2.815558, 5.681824, 13.574263], [0.025442, 2.840824, 5.817541], [0.025442, 2.840824, 13.574263], [0.025442, 2.840824, 21.330985], [1.124424, 1.717975, 22.994637], [1.09301, 1.735571, 31.093977], [1.061596, 1.753167, 39.193317], [3.992641, 1.168699, 23.336129], [3.961227, 1.186295, 31.435469], [3.929813, 1.203891, 39.534809], [3.898399, 1.221487, 47.634149], [1.673651, 4.522099, 23.375512], [1.642237, 4.539695, 31.474852], [1.610823, 4.557291, 39.574192], [4.541868, 3.972824, 23.717005], [4.510454, 3.99042, 31.816345], [4.47904, 4.008016, 39.915685], [4.549722, 3.968425, 0.361184], [0.130349, 0.342253, 25.393197], [0.098935, 0.359849, 33.492537], [0.067521, 0.377445, 41.591877], [2.554126, 2.700433, 25.480973], [2.522712, 2.718029, 33.580313], [2.491298, 2.735625, 41.679653], [1.368323, 1.574612, 27.664135], [1.336909, 1.592208, 35.763475], [1.305495, 1.609804, 43.862815], [4.189715, 1.499979, 27.41818], [4.158301, 1.517575, 35.51752], [4.126887, 1.535171, 43.61686], [1.445163, 4.208415, 27.392801], [1.413749, 4.226011, 35.492141], [1.382335, 4.243607, 43.591481], [4.266555, 4.133783, 27.146846], [4.235141, 4.151379, 35.246186], [4.203727, 4.168975, 43.345526], [5.535944, 5.348545, 21.318444], [5.50453, 5.366141, 29.417784], [5.473116, 5.383737, 37.517124], [5.441702, 5.401333, 45.616464], [3.080753, 3.007961, 29.330009], [3.049339, 3.025557, 37.429349], [3.017925, 3.043153, 45.528689], [-0.007854, 5.686399, 23.355821], [-0.039268, 5.703995, 31.455161], [-0.070682, 5.721591, 39.554501], [2.833146, 2.845399, 23.355821], [2.801732, 2.862995, 31.455161], [2.770318, 2.880591, 39.554501], [2.841, 2.841, 0.0], [-0.023561, 5.695197, 27.405491], [-0.054975, 5.712793, 35.504831], [-0.086389, 5.730389, 43.604171], [2.817439, 2.854197, 27.405491], [2.786025, 2.871793, 35.504831], [2.754611, 2.889389, 43.604171], [2.859793, 5.655455, 25.441029], [2.828379, 5.673051, 33.540369], [2.796965, 5.690647, 41.639709], [0.061723, 2.78352, 25.525327], [0.030309, 2.801116, 33.624667], [-0.001105, 2.818712, 41.724007], [2.8065, 0.035343, 21.270613], [2.775086, 0.052939, 29.369953], [2.743672, 0.070535, 37.469293], [2.712258, 0.088131, 45.568633], [5.573155, 2.924875, 29.285655], [5.541741, 2.942471, 37.384995], [5.510327, 2.960067, 45.484335]]}, "structure_after_relaxing_A": {"symbols": ["O", "O", "O", "O", "O", "O", "O", "O", "O", "O", "O", "O", "O", "O", "O", "O", "O", "O", "O", "O", "O", "O", "O", "O", "O", "O", "O", "O", "O", "O", "O", "O", "O", "Nb", "Nb", "Nb", "Nb", "Nb", "Nb", "Nb", "Nb", "Nb", "Nb", "Nb", "Ag", "Ag", "Ag", "Ag", "Ag", "Ag", "Ag", "Ag", "Ag", "Ag", "Ag", "O", "O", "O", "O", "O", "O", "O", "O", "O", "O", "O", "O", "O", "O", "O", "O", "O", "O", "O", "O", "O", "O", "O", "O", "O", "O", "O", "O", "O", "O", "O", "O", "O", "O", "O", "O", "O", "O", "O", "Hf", "Hf", "Hf", "Hf", "Hf", "Hf", "Hf", "Hf", "Hf", "Hf", "Ge", "Ge", "Ge", "Ba", "Ba", "Ba", "Ca", "Ca", "Ca", "Ba", "Ba", "Ba", "Ba", "Ca", "Ca", "Ca"], "cell": [[5.682, 0.0, 0.0], [0.0, 5.682, 0.0], [-0.102095, 0.057187, 47.65384]], "positions": [[1.074523, 1.551967, 47.219274], [1.420593, 1.420332, 7.499354], [1.582069, 1.262163, 15.214966], [4.261593, 1.420668, 8.01409], [4.497901, 1.644627, 15.731183], [1.383915, 4.372593, 47.399513], [1.420407, 4.261332, 7.499354], [1.265503, 4.10465, 15.263115], [4.261407, 4.261668, 8.01409], [4.04599, 4.471426, 15.759587], [0.38289, 5.683084, 1.936851], [0.382687, 5.682069, 9.695902], [0.324349, 5.624085, 17.409459], [2.486108, 2.742066, 1.979258], [2.458313, 2.841069, 9.695902], [2.528289, 2.6578, 17.395229], [1.553021, 1.247717, 4.16972], [1.420593, 1.420332, 11.892451], [1.298338, 1.472977, 19.597511], [4.423749, 1.584151, 3.645483], [4.261593, 1.420668, 11.377715], [4.15225, 1.275907, 19.228269], [1.231999, 4.085307, 4.126541], [1.420407, 4.261332, 11.892451], [1.489181, 4.291375, 19.441451], [4.07902, 4.444963, 3.595043], [4.261407, 4.261668, 11.377715], [4.269602, 4.184985, 19.089882], [5.301329, 5.682362, 5.817272], [5.299313, 5.681931, 13.574263], [3.214734, 2.878604, 5.819838], [3.223687, 2.840931, 13.574263], [3.10847, 2.914006, 21.291172], [0.027537, -0.031151, 0.02625], [0.0, 5.682, 7.756722], [0.030739, 5.933261, 15.481332], [2.841, 2.841, 7.756722], [2.820849, 3.082256, 15.498323], [-0.248222, 5.709723, 3.86012], [0.0, 5.682, 11.635083], [-0.012948, 5.829927, 19.338193], [2.576885, 2.794941, 3.911381], [2.841, 2.841, 11.635083], [2.840575, 2.994753, 19.343582], [2.797106, 5.626867, 1.890926], [2.866442, 5.682176, 9.695902], [2.845495, 5.821144, 17.375696], [5.597121, 2.866203, 1.909061], [5.656558, 2.841176, 9.695902], [-0.003401, 2.991603, 17.425297], [2.765597, 5.621857, 5.838195], [2.815558, 5.681824, 13.574263], [-0.060847, 2.847772, 5.876257], [0.025442, 2.840824, 13.574263], [-0.010669, 2.906943, 21.556402], [1.207396, 1.639966, 23.175842], [1.09301, 1.735571, 31.093977], [1.058866, 1.7437, 39.197992], [4.016946, 1.161265, 23.421506], [3.961227, 1.186295, 31.435469], [3.931285, 1.195136, 39.558996], [3.995206, 1.155817, 47.735491], [1.676741, 4.495824, 23.391409], [1.642237, 4.539695, 31.474852], [1.616402, 4.551603, 39.555405], [4.528861, 3.997839, 23.843148], [4.510454, 3.99042, 31.816345], [4.479886, 3.992761, 39.916352], [4.46711, 4.028718, 0.067756], [0.136099, 0.304438, 25.41724], [0.098935, 0.359849, 33.492537], [0.092267, 0.322863, 41.596716], [2.562268, 2.706041, 25.537086], [2.522712, 2.718029, 33.580313], [2.468352, 2.752907, 41.683859], [1.372141, 1.563369, 27.683035], [1.336909, 1.592208, 35.763475], [1.327574, 1.570837, 43.847389], [4.200988, 1.498732, 27.436562], [4.158301, 1.517575, 35.51752], [4.134869, 1.509675, 43.535833], [1.440625, 4.193774, 27.432052], [1.413749, 4.226011, 35.492141], [1.378653, 4.211651, 43.676582], [4.263083, 4.1312, 27.185791], [4.235141, 4.151379, 35.246186], [4.205886, 4.154302, 43.383925], [5.512616, 5.438363, 21.259437], [5.501233, 5.360101, 29.432552], [5.473116, 5.383737, 37.517124], [5.408702, 5.505227, 45.643777], [3.083301, 2.99946, 29.346463], [3.049339, 3.025557, 37.429349], [3.052209, 2.910564, 45.5118], [-0.004204, 5.662755, 23.383341], [-0.039268, 5.703995, 31.455161], [-0.069817, 5.706313, 39.556618], [2.866569, 2.84042, 23.456545], [2.801732, 2.862995, 31.455161], [2.764591, 2.871435, 39.553438], [2.834716, 2.789455, -0.033782], [-0.024314, 5.68112, 27.42478], [-0.054975, 5.712793, 35.504831], [-0.073654, 5.731405, 43.612944], [2.823239, 2.850786, 27.441611], [2.786025, 2.871793, 35.504831], [2.764584, 2.850408, 43.602174], [2.851208, 5.654628, 25.479922], [2.828379, 5.673051, 33.540369], [2.798275, 5.662109, 41.646452], [0.075585, 2.754498, 25.571246], [0.030309, 2.801116, 33.624667], [-0.021791, 2.791958, 41.732675], [2.7989, 0.080998, 21.350579], [2.777975, 0.048569, 29.381219], [2.743672, 0.070535, 37.469293], [2.7535, 0.029928, 45.569363], [5.581132, 2.921371, 29.299151], [5.541741, 2.942471, 37.384995], [5.563671, 3.018369, 45.527586]]}}, "run_times": ["r²SCAN relaxation of a strained layer in the DFT code, 4 runs (20 atoms): 41 to 94 s each on 16 vCPUs (AMD EPYC, Intel Xeon).", "r²SCAN bands and permittivity of a strained layer in the DFT code, 2 runs (20 atoms): 67 to 119 s each on 16 vCPUs (AMD EPYC).", "r²SCAN, HSE06, dielectric-dependent hybrid and spin–orbit levels of a strained layer in the DFT code, 2 runs (20 atoms): 134 to 213 s each on 16 vCPUs (AMD EPYC, Intel Xeon).", "r²SCAN relaxation of the superlattice (120 atoms): 301 s on 16 vCPUs (AMD EPYC)."]}